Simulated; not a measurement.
{"material": "amorphous SiO₂/largely crystalline HfO₂ with an oxide layer of 75% Li and 25% V", "family": "dipole layers between amorphous silica and largely crystalline hafnia", "design": {"dopant": "V", "codopant": "Li", "share": 75}, "added_cations_1e14_per_cm2": {"Li": 5.44, "V": 1.81}, "method": "Learned potentials made this structure. NEP89 quenched the two films, and PET-MAD relaxed them, and then, with every mass set to 25 u, melted the middle of the stack at 5000 K, held it at 3200 K for 4.5 ps, cooled it to 1400 K in 9 ps and then to 100 K, and relaxed it. r²SCAN at 500 eV (PAW, Γ point, dipole correction) then relaxed it for up to 12 steps, towards 0.12 eV/Å. Atoms tagged 0 stayed where the potentials put them, and those tagged 2 moved as one body. The undoped stacks' and crystalline oxides' values were calculated beforehand in the DFT code, with the same PAW files. A threshold shift is the vacuum step of a blank, which is the same stack with a layer of HfO₂, less this stack's.", "check_against_measurements": "This method missed its check: for six elements, differences between mean shifts were 0.32 V off, where 0.25 was allowed and predicting no change gives 0.44. That supports a large change's direction, and not its size. The other quantities are unchecked. No measured shift was compared for Li. No measured shift was compared for V.", "limits": "There is no silicon channel, gate metal or fixed charge, and the layer was put at the interface by hand. The potentials have no explicit long-range electrostatics. PET-MAD's energies favour large dipoles more than r²SCAN's do, so it probably exaggerates differences between layers. The slab's free faces can set its gap. The melt's height is fixed by an assumed volume for each oxide, which the added thickness mostly repeats.", "note": "This is one small glass. Its step scatters from glass to glass by 0.6 to 1.2 V, depending on the layer, so only the mean of many is a prediction. A state's shares are as the DFT code divides it among the atoms, and another division would give other shares.", "zero_of_the_shifts": "The blank only adds HfO₂ to HfO₂, which should shift nothing, yet its vacuum step lies 0.26 ± 0.05 V from that of the stack with no layer, for an unknown cause. So the zero of these shifts is unsure by about that much, and those from the blank were mostly more negative than the measured ones.", "threshold_shift_of_all_cells_V": {"mean": -0.813, "standard_error": 0.087, "cells": 126, "mean_from_the_stack_with_no_layer": -0.547}, "r2SCAN": {"vacuum_step_hafnia_less_silica_eV": -0.16, "slab_gap_eV": 2.809, "highest_filled_state_shares": {"O": 0.95, "Si": 0.0, "Hf": 0.05, "V": 0.0, "Li": 0.0}, "lowest_empty_state_shares": {"O": 0.28, "Si": 0.0, "Hf": 0.04, "V": 0.68, "Li": 0.0}, "threshold_shift_V": -0.894, "largest_force_left_eV_per_angstrom": 0.113, "dopants": {"Li": {"effective_coordination_number": 3.09, "oxygen_bond_angstrom": 1.962, "share_of_its_oxygens_on_Si": 0.42, "share_of_its_oxygens_on_Hf": 0.68}, "V": {"effective_coordination_number": 3.81, "oxygen_bond_angstrom": 1.708, "share_of_its_oxygens_on_Si": 0.0, "share_of_its_oxygens_on_Hf": 0.88}}, "Si_O_Si_bridges": 45, "oxygens_on_one_Si": 6, "O_O_bonds": 0}, "structure_from_the_learned_potentials": {"cell_angstrom": [10.5, 10.5, 28.0], "elements": "O Si O O O Si Si Si Si O O Si O O Si O O Si O O O Si O O O O O Si Si Si O O O O O Si O Si O Si O O O Si Si O O O Si Si O O Si O Si O O O O O O Si O O Si O O O O O O Si Hf O O Hf O Hf O Hf O O Hf O Hf O O O O O Hf Hf Hf O O Hf O O O Hf O Hf O Hf O O O O Hf Hf Hf Hf O Hf O O O Hf O O O O O Hf O Hf O O O O Hf O O O O Hf O O O O O Hf O O O V O V O O Li Li Li Li O O Li O O Li", "tags": "0001011010000111101011011110001101000101110000011001111010000110010101112222112111222211111122212211222211112211122221122121221111122111212222111111111111111111", "positions_angstrom": [[9.705, 2.914, 5.193], [5.353, 4.503, 6.604], [2.316, 9.972, 5.717], [6.243, 3.471, 10.419], [0.91, 6.389, 7.533], [9.169, 6.16, 11.835], [6.623, 9.55, 10.957], [0.956, 6.766, 5.934], [1.508, 7.156, 11.535], [6.154, 0.969, 7.799], [7.594, 1.298, 5.631], [10.492, 2.656, 8.343], [0.578, 3.699, 7.248], [7.462, 8.58, 9.988], [4.913, 2.643, 10.867], [1.574, 7.299, 9.922], [1.745, 10.194, 10.278], [9.18, 1.547, 5.969], [5.494, 10.171, 9.981], [6.654, 5.392, 6.224], [1.293, 3.362, 11.392], [1.516, 9.966, 11.914], [1.204, 1.643, 8.721], [4.654, 10.043, 14.068], [8.025, 6.634, 12.794], [7.764, 0.062, 11.552], [9.477, 4.554, 11.985], [7.882, 5.614, 7.23], [3.874, 9.891, 6.254], [2.011, 6.292, 8.719], [0.04, 6.972, 12.11], [6.343, 6.161, 9.912], [5.508, 2.968, 6.086], [2.36, 5.822, 11.939], [10.183, 0.298, 5.62], [0.75, 9.684, 6.183], [4.953, 0.424, 5.551], [7.66, 7.084, 9.511], [9.308, 1.839, 7.568], [2.414, 4.485, 11.025], [9.737, 0.2, 9.778], [3.826, 3.789, 11.241], [0.666, 5.363, 5.111], [6.073, 1.426, 6.233], [3.725, 6.947, 6.416], [9.153, 5.271, 6.385], [5.13, 4.514, 8.225], [2.198, 4.859, 9.45], [10.153, 3.324, 11.238], [10.303, 4.247, 5.926], [4.221, 5.457, 5.959], [9.903, 3.375, 9.641], [0.714, 0.11, 9.11], [10.396, 9.994, 12.174], [6.32, 4.647, 9.315], [3.804, 10.355, 7.818], [9.586, 1.936, 11.803], [2.442, 7.147, 5.48], [4.506, 8.368, 6.179], [0.769, 9.697, 7.816], [0.193, 8.203, 5.717], [5.338, 8.654, 13.686], [5.936, 8.768, 12.169], [7.91, 7.113, 7.88], [4.909, 0.551, 8.768], [2.097, 8.486, 12.245], [7.689, 4.542, 8.451], [4.252, 1.837, 9.57], [3.37, 6.848, 8.013], [2.332, 0.68, 12.501], [8.927, 6.413, 10.234], [9.323, 0.407, 11.351], [0.994, 6.537, 22.451], [0.985, 2.535, 20.882], [0.994, 5.06, 21.067], [4.492, 1.283, 22.463], [1.394, 0.75, 18.216], [2.666, 4.993, 17.431], [2.743, 5.386, 22.883], [2.835, 10.153, 17.394], [3.41, 6.064, 15.977], [9.53, 9.425, 15.167], [6.241, 3.946, 21.357], [6.244, 0.135, 22.889], [0.99, 1.28, 22.462], [7.99, 10.314, 21.068], [3.093, 6.407, 18.807], [1.417, 3.3, 16.84], [0.538, 7.138, 14.843], [4.198, 8.623, 16.968], [8.844, 0.726, 16.188], [4.602, 7.785, 18.728], [7.992, 6.536, 22.453], [4.488, 7.784, 20.875], [0.992, 10.315, 21.061], [0.792, 2.501, 18.711], [2.74, 2.577, 22.837], [7.987, 2.536, 20.877], [9.414, 1.75, 17.846], [7.907, 8.251, 18.366], [6.244, 7.826, 22.83], [7.991, 1.285, 22.461], [4.493, 10.311, 21.074], [2.742, 3.945, 21.361], [6.199, 6.983, 17.688], [4.225, 0.785, 18.176], [2.744, 8.95, 19.184], [2.2, 2.84, 14.152], [6.241, 9.198, 21.358], [9.741, 9.201, 21.347], [5.303, 6.79, 15.759], [3.917, 1.309, 13.769], [6.182, 9.059, 19.257], [4.492, 6.531, 22.458], [2.735, 7.829, 22.828], [9.734, 2.581, 22.839], [7.987, 7.786, 20.868], [1.117, 7.585, 18.772], [2.676, 3.523, 19.131], [9.743, 5.391, 22.881], [4.491, 5.06, 21.068], [6.212, 3.855, 19.354], [9.742, 7.832, 22.818], [4.676, 2.653, 18.708], [4.488, 2.532, 20.878], [2.74, 9.197, 21.353], [2.66, 0.764, 15.611], [0.012, 1.51, 15.174], [9.066, 7.303, 16.84], [7.813, 9.854, 17.297], [6.338, 3.329, 15.943], [9.743, 0.137, 22.879], [6.242, 5.385, 22.881], [9.805, 3.839, 19.28], [4.968, 2.506, 14.822], [7.99, 3.1, 18.621], [2.737, 0.134, 22.882], [4.484, 3.887, 17.174], [7.991, 5.064, 21.065], [0.994, 7.786, 20.864], [6.239, 2.577, 22.832], [9.74, 3.948, 21.362], [6.457, 2.014, 17.69], [6.489, 8.233, 14.776], [4.371, 7.373, 13.916], [10.34, 8.118, 15.932], [0.812, 5.909, 17.762], [1.535, 2.126, 15.468], [9.784, 8.541, 19.176], [1.161, 8.698, 17.015], [6.059, 0.101, 17.82], [2.598, 6.844, 14.43], [2.438, 1.582, 10.663], [9.487, 5.393, 17.111], [7.662, 1.915, 15.293], [7.948, 4.237, 17.074], [8.192, 8.066, 14.011], [5.04, 1.672, 12.097], [6.18, 5.181, 15.062], [6.565, 5.695, 13.303]]}, "structure_after_r2SCAN": {"cell_angstrom": [10.5, 10.5, 28.0], "elements": "O Si O O O Si Si Si Si O O Si O O Si O O Si O O O Si O O O O O Si Si Si O O O O O Si O Si O Si O O O Si Si O O O Si Si O O Si O Si O O O O O O Si O O Si O O O O O O Si Hf O O Hf O Hf O Hf O O Hf O Hf O O O O O Hf Hf Hf O O Hf O O O Hf O Hf O Hf O O O O Hf Hf Hf Hf O Hf O O O Hf O O O O O Hf O Hf O O O O Hf O O O O Hf O O O O O Hf O O O V O V O O Li Li Li Li O O Li O O Li", "tags": "0001011010000111101011011110001101000101110000011001111010000110010101112222112111222211111122212211222211112211122221122121221111122111212222111111111111111111", "positions_angstrom": [[9.705, 2.914, 5.193], [5.353, 4.503, 6.604], [2.316, 9.972, 5.717], [6.266, 3.461, 10.402], [0.91, 6.389, 7.533], [9.215, 6.167, 11.842], [6.64, 9.553, 10.976], [0.956, 6.766, 5.934], [1.548, 7.162, 11.539], [6.154, 0.969, 7.799], [7.594, 1.298, 5.631], [10.492, 2.656, 8.343], [0.578, 3.699, 7.248], [7.459, 8.576, 9.995], [4.938, 2.644, 10.859], [1.588, 7.303, 9.92], [1.795, 10.237, 10.303], [9.18, 1.547, 5.969], [5.517, 10.182, 9.983], [6.654, 5.392, 6.224], [1.324, 3.337, 11.382], [1.595, 9.981, 11.952], [1.204, 1.643, 8.721], [4.852, 10.091, 14.154], [8.094, 6.637, 12.829], [7.81, 0.04, 11.563], [9.534, 4.564, 11.983], [7.882, 5.614, 7.23], [3.874, 9.891, 6.254], [2.011, 6.292, 8.719], [0.076, 6.995, 12.107], [6.354, 6.159, 9.908], [5.508, 2.968, 6.086], [2.38, 5.809, 11.915], [10.183, 0.298, 5.62], [0.75, 9.684, 6.183], [4.953, 0.424, 5.551], [7.671, 7.086, 9.518], [9.308, 1.839, 7.568], [2.428, 4.476, 11.003], [9.775, 0.177, 9.796], [3.845, 3.79, 11.203], [0.666, 5.363, 5.111], [6.073, 1.426, 6.233], [3.725, 6.947, 6.416], [9.153, 5.271, 6.385], [5.13, 4.514, 8.225], [2.19, 4.851, 9.433], [10.18, 3.318, 11.238], [10.303, 4.247, 5.926], [4.221, 5.457, 5.959], [9.914, 3.383, 9.641], [0.751, 0.107, 9.127], [10.469, 10.021, 12.2], [6.323, 4.647, 9.315], [3.804, 10.355, 7.818], [9.603, 1.937, 11.801], [2.442, 7.147, 5.48], [4.506, 8.368, 6.179], [0.769, 9.697, 7.816], [0.193, 8.203, 5.717], [5.471, 8.676, 13.756], [5.951, 8.779, 12.19], [7.91, 7.113, 7.88], [4.909, 0.551, 8.768], [2.158, 8.484, 12.235], [7.689, 4.542, 8.451], [4.263, 1.836, 9.568], [3.37, 6.848, 8.013], [2.45, 0.653, 12.572], [8.938, 6.418, 10.245], [9.369, 0.395, 11.368], [1.271, 6.473, 22.585], [1.263, 2.471, 21.017], [1.271, 4.996, 21.201], [4.769, 1.219, 22.598], [1.653, 0.721, 18.322], [2.936, 4.961, 17.574], [3.021, 5.322, 23.017], [3.095, 10.126, 17.512], [3.648, 6.023, 16.106], [9.782, 9.411, 15.288], [6.518, 3.882, 21.491], [6.521, 0.071, 23.024], [1.267, 1.216, 22.597], [8.267, 10.25, 21.203], [3.382, 6.363, 18.929], [1.656, 3.284, 16.966], [0.756, 7.126, 14.92], [4.443, 8.577, 17.075], [9.077, 0.716, 16.304], [4.869, 7.764, 18.867], [8.269, 6.472, 22.588], [4.766, 7.72, 21.01], [1.269, 10.251, 21.196], [1.058, 2.463, 18.852], [3.018, 2.513, 22.972], [8.264, 2.472, 21.012], [9.674, 1.714, 17.953], [8.174, 8.22, 18.49], [6.522, 7.762, 22.965], [8.268, 1.221, 22.596], [4.77, 10.247, 21.208], [3.019, 3.88, 21.496], [6.44, 6.975, 17.787], [4.494, 0.725, 18.299], [3.015, 8.916, 19.296], [2.424, 2.835, 14.263], [6.519, 9.134, 21.493], [10.018, 9.137, 21.482], [5.499, 6.843, 15.878], [4.087, 1.344, 13.854], [6.456, 9.017, 19.387], [4.77, 6.467, 22.592], [3.013, 7.765, 22.962], [10.011, 2.516, 22.974], [8.265, 7.722, 21.003], [1.39, 7.549, 18.902], [2.945, 3.476, 19.26], [10.02, 5.327, 23.015], [4.768, 4.996, 21.202], [6.473, 3.802, 19.482], [10.019, 7.767, 22.952], [4.943, 2.594, 18.848], [4.766, 2.468, 21.012], [3.018, 9.133, 21.488], [2.902, 0.777, 15.736], [0.256, 1.493, 15.295], [9.305, 7.28, 16.933], [8.085, 9.826, 17.43], [6.542, 3.325, 16.074], [10.02, 0.072, 23.013], [6.519, 5.321, 23.016], [10.068, 3.786, 19.408], [5.242, 2.503, 14.834], [8.251, 3.062, 18.737], [3.014, 0.07, 23.016], [4.729, 3.799, 17.285], [8.268, 4.999, 21.2], [1.271, 7.721, 20.999], [6.516, 2.513, 22.966], [10.017, 3.884, 21.496], [6.706, 1.972, 17.816], [6.668, 8.238, 14.792], [4.49, 7.42, 14.045], [10.586, 8.098, 16.042], [1.078, 5.884, 17.889], [1.767, 2.124, 15.598], [10.056, 8.485, 19.292], [1.41, 8.657, 17.125], [6.33, 0.059, 17.949], [2.769, 6.84, 14.619], [2.491, 1.58, 10.762], [9.746, 5.352, 17.209], [7.9, 1.907, 15.419], [8.187, 4.205, 17.197], [8.39, 8.013, 14.123], [5.08, 1.697, 12.1], [6.375, 5.202, 15.229], [6.714, 5.673, 13.475]]}, "run_times": ["melt and quench of 2 cells with the learned potential PET-MAD, 64 runs (160 atoms): 2,052 to 5,844 s each on 4 vCPUs (AMD EPYC, Intel Xeon).", "r²SCAN relaxation, 127 runs (160 atoms): 99 to 671 s each on 16 vCPUs (AMD EPYC, Intel Xeon).", "HSE06 single point, 4 runs (160 atoms): 463 to 882 s each on 16 vCPUs (AMD EPYC, Intel Xeon)."]}